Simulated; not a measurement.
{"step": "Al(CH3CH(CH2)CH3)2Cl* → Al(CH3CH(CH2)CH3)Cl* + CH3CH(CH2)CH3*", "abbreviations": {"CH3CH(CH2)CH3": "isobutyl, C4H9"}, "face": "RuAl(110)", "about": "Part of a network of reactions for the thermal atomic layer deposition of RuAl on itself. The slab was cut from the crystal at rev-vdW-DF2's lattice (a = 2.993 Å), and is 6.3 Å thick, with its lowest 50% of atoms held and Al and Ru outermost. In rev-vdW-DF2 its surface energy is 42% above that of the lowest face that was tried, (100), at chemical potentials midway between those of the film's equilibria with its two neighbouring solids. In rev-vdW-DF2's tests of this slab with Cl, CO and an adatom, a finer k-mesh than the energies' moved an energy of adsorption by up to 0.007 eV (0.4%), a wider cell (where the site was the same) by 0.01 eV (0.6%), and more held layers by 0.05 eV (2.7%), where the percentages are of those energies' mean size. The clean slab has no moment in rev-vdW-DF2, but r²SCAN+rVV10 has a magnetic state that is 1 meV an atom lower, which isn't used.", "method": "Plane-wave PAW DFT in our DFT code. rev-vdW-DF2 made the structures and vibrations, from starts that learned potentials proposed, and r²SCAN+rVV10, optB88-vdW and RPBE are single points on those structures. optB88-vdW is close kin to rev-vdW-DF2, so their agreement shows little, and RPBE has no dispersion, so it binds large fragments too weakly. A star marks what is adsorbed. Each fragment is alone in its cell on a clean face, where a film that grows is crowded and rough. Energies are electronic, with no zero-point energy unless they say so. The slab is Al56Ru56, with its lowest 56 atoms held, in a cell of 1.77 nm² by 25 Å, with a dipole correction. Its k-mesh is 2×2 shifted for structures and 3×3 shifted for energies, which are extrapolated from a Gaussian smearing of 0.2 eV. Each energy had a search for lower electronic states. rev-vdW-DF2's also tested for a magnet, and the other methods have spin only where it found one. Wavenumbers are with the slab held still, so by the reduced mass the stretch of a bond to one of its atoms is too low, by up to about half where that atom is much the lighter. Reactants and products are each at their lowest found, and apart, from runs that aren't among those timed here. Free molecules and solids were relaxed in rev-vdW-DF2 too, in cells and meshes of their own, and each method has one cutoff for them and the slab. Atoms count as bonded within 1.22 times the sum of their covalent radii plus 0.1 Å, and hollows of different stacking aren't told apart.", "search": "The learned potential PET-MAD began 18 scans and 40 guesses with the bonds half made, and refined the lowest, which it also tried at 24 other places. Another learned potential climbed from 32 copies of the lowest tops. DFT tried 2 of the lowest paths, and a lower one may exist. Moves between sites and conformers are taken to be faster than the step. One calculator jumped between all these structures, which is the likely cause of any warning on its trajectory's energy.", "known_errors": ["Against 15 barriers of small molecules on Ru, Rh, Ir and NiAl, derived from measurements (three are those of functionals that match molecular beams, one of them RPBE), the mean absolute error was 0.41 eV (46% of the mean size) in rev-vdW-DF2, 0.50 (55%) in r²SCAN+rVV10, 0.35 (39%) in optB88-vdW and 0.16 (18%) in RPBE. On average rev-vdW-DF2 put the 7 from the gas 0.56 eV (77%) too low, the 5 splittings on the surface 0.29 eV (31%) too low and the 3 recombinations 0.28 eV (22%) too high. In rev-vdW-DF2, 29 differences between them of over 0.2 eV (0.87 on average) were 58% off, and 86% had the right sign. So rev-vdW-DF2 missed our pass mark (0.2 eV and 25%, with differences under 50% off and 85% right in sign). RPBE met it. Trends between faces are barely tested. No measured case had a halogen, a precursor or a large ligand, or was on Mo or a silicide.", "In all 26 whole reactions that were checked against tabulated enthalpies (of metal halides, carbonyls and RuO₄), all four methods put the way from the gaseous precursor to the film too far uphill, by a mean 1.6 to 1.9 eV a molecule (47% to 57% of the mean size). Their spread doesn't show this error, and how it's shared among the steps is unknown.", "A random 162 steps were searched again on PET-MAD alone, about three times as hard and from another seed. In rev-vdW-DF2 its top was over 0.1 eV lower (about 14% of a typical barrier) in 24, and that much higher in 11. Only 10 of the lower ones were converged saddles that lead to the products, and those were at most 0.5 eV lower.", "As a test of the program alone, VASP made r²SCAN+rVV10 single points on the same structures for 1099 steps of smaller fragments without spin. Its barriers differed from our DFT code's by a mean 0.004 eV (0.6% of their mean size), and by at most 0.03."], "outcome": "The top is a saddle that was converged on DFT's forces, with a negative curvature along its mode. DFT relaxations from its two sides gave the structures before and after it. Those could stop at 0.05 eV/Å, so either may be a shelf and no true minimum.", "top_above_the_reactants_eV": {"rev-vdW-DF2": 0.22, "r²SCAN+rVV10": 0.25, "optB88-vdW": 0.23, "RPBE": 0.18, "range": "0.07 eV, 32% of their mean size (0.03 eV without RPBE)"}, "top_above_the_free_molecule_eV": {"rev-vdW-DF2": -2.39, "r²SCAN+rVV10": -2.71, "optB88-vdW": -2.37, "RPBE": -0.35, "range": "2.36 eV, 121% of their mean size (0.34 eV without RPBE)", "signs": "agree"}, "reaction_energy_eV": {"rev-vdW-DF2": -0.25, "r²SCAN+rVV10": -0.34, "optB88-vdW": -0.11, "RPBE": -0.24, "range": "0.23 eV, 98% of their mean size (0.23 eV without RPBE)", "signs": "agree"}, "rates": {"about": "By transition-state theory, at kT/h over the highest in free energy of the top and the two sides, with no tunnelling, diffusion or count of equivalent paths. Where two fragments meet, a constant is per site, and is to be multiplied by both coverages. The adsorbate's atoms vibrate harmonically on a rigid slab, with imaginary modes and those under 50 cm⁻¹ raised to that, which understates the entropy of what is loosely bound.", "°C": [200, 300, 400], "forward": {"rev-vdW-DF2_zero_point_change_to_the_top_eV": -0.02, "rev-vdW-DF2_prefactor_over_the_top_at_300_°C_per_s": "8.7e+12", "log10_rate_constant_per_s": {"rev-vdW-DF2": [10.8, 11.2, 11.5], "r²SCAN+rVV10": [10.4, 10.9, 11.2], "optB88-vdW": [10.7, 11.1, 11.4], "RPBE": [11.1, 11.5, 11.7], "range": [0.7, 0.6, 0.5], "range_without_RPBE": [0.4, 0.3, 0.3]}}, "backward": {"rev-vdW-DF2_zero_point_change_to_the_top_eV": 0.04, "rev-vdW-DF2_prefactor_over_the_top_at_300_°C_per_s": "2.6e+12", "log10_rate_constant_per_s": {"rev-vdW-DF2": [7.1, 8.0, 8.7], "r²SCAN+rVV10": [5.7, 6.9, 7.8], "optB88-vdW": [8.4, 9.1, 9.6], "RPBE": [7.5, 8.4, 9.0], "range": [2.7, 2.2, 1.8], "range_without_RPBE": [2.7, 2.2, 1.8]}}, "from_the_gas": {"about": "Of an ideal gas that is trapped at every collision, and then either leaves or takes this step, on 15 sites a nm².", "collisions_per_site_and_s_at_10_Pa": [6100.0, 5500.0, 5100.0], "log10_chance_per_collision": {"rev-vdW-DF2": [0.0, 0.0, 0.0], "r²SCAN+rVV10": [0.0, 0.0, 0.0], "optB88-vdW": [0.0, 0.0, 0.0], "RPBE": [-2.9, -3.6, -4.0], "range": [2.9, 3.6, 4.0], "range_without_RPBE": [0.0, 0.0, 0.0]}}}, "in_rev-vdW-DF2": {"apart": {"Al(CH3CH(CH2)CH3)2Cl*": "Al to 1 Al and 2 Ru; C to 1 Ru; H to 1 Ru; Cl to 1 Ru", "Al(CH3CH(CH2)CH3)Cl*": "Al to 1 Al and 2 Ru; Cl to 1 Ru", "CH3CH(CH2)CH3*": "C to 1 Al and 2 Ru; H to 1 Ru (×2); C to 1 Ru"}, "along_the_path": {"before": {"eV_against_the_top_on_the_structures_mesh": -0.07, "parting_Al1–C15_Å": 2.15, "bonded": "Al to 1 Al and 2 Ru; C to 1 Ru; Cl to 1 Ru"}, "top": {"eV_against_the_top_on_the_structures_mesh": 0.0, "parting_Al1–C15_Å": 2.38, "bonded": "Al to 1 Al and 2 Ru; C to 1 Ru; Cl to 1 Ru"}, "after": {"eV_against_the_top_on_the_structures_mesh": -0.16, "parting_Al1–C15_Å": 2.94, "bonded": "Al to 1 Al and 2 Ru; C to 2 Ru; H to 1 Ru; Cl to 1 Ru"}}, "at_the_top": {"bonds_to_the_slab_Å": {"Al1–Ru(s)": [2.42, 2.81], "Al1–Al(s)": [2.71], "C15–Ru(s)": [2.3], "Cl28–Ru(s)": [2.56]}, "own_bonds_Å": {"Al1–C2": 2.0, "C2–C5": 1.53, "C5–H6": 1.15, "C5–C7": 1.53, "C5–C11": 1.53, "Al1–C15": 2.38, "C15–C18": 1.54, "C18–C20": 1.53, "C18–C24": 1.53, "Al1–Cl28": 2.26}, "bader_charge_e": 0.14, "bader_charges_e": {"Al1": 2.04, "C2": -0.65, "C5": 0.07, "C7": 0.03, "C11": 0.02, "C15": -0.41, "C18": 0.07, "C20": 0.02, "C24": 0.01, "Cl28": -0.73}, "work_function_eV": {"clean": 4.91, "with_it": 4.52}, "d_band_centre_of_the_bonded_atoms_when_clean_eV": -0.83, "largest_move_of_a_slab_atom_Å": 0.23, "wavenumbers_cm-1": "84i 41 57 60 61 77 96 105 112 125 155 163 181 212 216 236 245 253 278 280 351 365 374 394 400 432 515 582 615 630 799 805 868 887 910 928 941 941 978 984 1042 1056 1106 1134 1136 1152 1154 1194 1207 1240 1266 1308 1340 1343 1347 1359 1365 1378 1421 1424 1428 1434 1439 1444 1447 1448 2355 2536 2758 2783 2887 2910 2920 2923 2924 2928 2974 2985 2986 2990 2996 2996 2998 3000", "structure_Å": "Al1 0.00 0.00 2.13; C2 0.92 -1.30 3.33; H3 0.60 -1.11 4.38; H4 1.98 -0.96 3.29; C5 0.87 -2.81 3.08; H6 0.96 -2.98 1.94; C7 2.06 -3.54 3.71; H8 3.01 -3.13 3.33; H9 2.03 -4.62 3.48; H10 2.04 -3.41 4.80; C11 -0.45 -3.44 3.51; H12 -0.62 -3.28 4.59; H13 -1.31 -3.02 2.97; H14 -0.45 -4.53 3.32; C15 -2.33 -0.43 2.27; H16 -2.99 -1.31 2.00; H17 -1.75 -0.92 3.09; C18 -3.23 0.60 2.98; H19 -3.90 1.08 2.24; C20 -4.13 -0.11 4.00; H21 -4.74 -0.88 3.51; H22 -3.53 -0.59 4.78; H23 -4.81 0.61 4.48; C24 -2.44 1.73 3.64; H25 -1.72 1.34 4.38; H26 -1.88 2.33 2.90; H27 -3.12 2.42 4.17; Cl28 0.99 1.96 2.65; Al(s) 1.11 -1.00 -0.13; Ru(s) 1.18 1.59 0.13; Ru(s) -1.42 -0.18 0.17"}}, "notes": ["Whatever has over nine atoms other than H is in a wider cell than the rest. Each energy is taken against its own cell's clean slab.", "No barrier was sought between the gas and its adsorbed state."], "run_times": ["a search for a fragment's poses with the learned potential PET-MAD (140 atoms): 1,229 s on 16 vCPUs (Intel Xeon).", "a search for a step's saddles with the learned potential PET-MAD (140 atoms): 2,225 s on 16 vCPUs (AMD EPYC).", "rev-vdW-DF2 search for a saddle and its ends in our DFT code, with the learned potential PET-MAD choosing the steps (140 atoms): 759 s on 16 vCPUs (AMD EPYC).", "rev-vdW-DF2 relaxation of a slab in our DFT code (112 atoms): 59 s on 16 vCPUs (Intel Xeon).", "rev-vdW-DF2 single point on a slab in our DFT code, with a search for lower electronic states, 3 runs (112 to 140 atoms): 43 to 1,477 s each on 16 vCPUs (AMD EPYC, Intel Xeon).", "r²SCAN+rVV10 single point on a slab in our DFT code, with a search for lower electronic states, 2 runs (112 to 140 atoms): 177 to 524 s each on 16 vCPUs (AMD EPYC, Intel Xeon).", "optB88-vdW single point on a slab in our DFT code, with a search for lower electronic states, 2 runs (112 to 140 atoms): 114 to 302 s each on 16 vCPUs (Intel Xeon).", "RPBE single point on a slab in our DFT code, with a search for lower electronic states, 2 runs (112 to 140 atoms): 69 to 114 s each on 16 vCPUs (AMD EPYC, Intel Xeon).", "searches for saddles and their ends with a learned potential, and not DFT (140 atoms): 31 s on one shared H100.", "rev-vdW-DF2 force constants of an adsorbate by finite differences in our DFT code, 5 runs (140 atoms): 869 to 3,478 s each on 16 vCPUs (AMD EPYC, Intel Xeon)."]}